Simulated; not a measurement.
{"formula": "BiCl3", "space_group": "P-31m", "property": "effective masses", "method": {"name": "r²SCAN+rVV10 without spin–orbit coupling or phonons, as the bare bands' conductivity masses, averaged over each edge's carriers at 300 K", "program": "The DFT code and BoltzTraP2 26.3.1", "known_error": "Without spin–orbit coupling, masses in compounds of Tl, Pb, Bi, Po or At can be far off, and in our tests on two lead chalcogenides were about four times the measured ones or more."}, "notes": ["A carrier's mass is the harmonic mean over directions.", "The distance to the next band is the least at one k-point, among the states within 0.1 eV of the edge.", "Spin–orbit coupling on its heavy atoms can change the masses markedly.", "The remaining notes are on the crystal's structure and ground state.", "Without spin–orbit coupling, the gap in r²SCAN+rVV10 of a compound of Pb, Bi or Po can be far wider than the real one, as it is in PbTe and Bi₂Te₃.", "With spin–orbit coupling a gap in r²SCAN+rVV10 is usually too narrow, so it needn't be nearer the real one than the gap without."], "caution": "The crystal's structure or ground state is in some doubt; see the notes after the results.", "values": {"electron_mass_mₑ": 0.83, "electron_masses_by_direction_mₑ": {"in the ab plane": 0.63, "along c": 2.2}, "electron_density_of_states_mass_mₑ": 0.89, "effective_density_of_conduction_states_at_300_K_per_cm3": 2.1e+19, "conduction_bottom_at": "A", "distance_to_the_next_conduction_band_eV": 0.9, "hole_mass_mₑ": 1.6, "hole_masses_by_direction_mₑ": {"in the ab plane": 1.9, "along c": 1.2}, "hole_density_of_states_mass_mₑ": 1.5, "effective_density_of_valence_states_at_300_K_per_cm3": 4.8e+19, "valence_top_at": "A", "distance_to_the_next_valence_band_eV": 0.05}, "structure": {"cell": {"a": 6.895, "c": 6.009}, "sites": [["Bi", "2c", "1/3", "2/3", 0], ["Cl", "6k", 0.3447, 0, 0.2541]], "relaxed_in": "r²SCAN+rVV10", "starting_structure": "a calculated one from the Open Quantum Materials Database"}, "ground_state": {"method": "r²SCAN+rVV10", "program": "dft", "energy_above_hull_meV_per_atom": 33, "magnetic_order": "none"}, "notes_on_the_results": {"notes": ["The remaining notes are on the crystal's structure and ground state.", "The crystal lies 33 meV per atom above another structure of this formula, one from our own calculations in space group Cmc2_1.", "Another structure of this formula, one from the Materials Project in space group Pnma, lies 23 meV per atom below the crystal."]}, "run_times": {"this_property": ["r²SCAN+rVV10 single point with band energies, 2 runs (8 atoms, 4×4×4 k-mesh): 10 s (bands at 37 k-points) and 16 s (bands at 67 k-points) on 4 vCPUs (Intel Xeon).", "r²SCAN+rVV10 single point with band energies, 3 runs (8 atoms, 4×4×4 k-mesh): from 4 s (bands at 178 k-points) to 13 s (bands at 320 k-points) on 16 vCPUs, summing to 21 s.", "BoltzTraP2, band interpolation and Boltzmann transport (8 atoms, 4 bands, 250 irreducible k-points): 6 s on 4 vCPUs (Intel Xeon).", "Together these used 7.7 vCPU-minutes."]}}